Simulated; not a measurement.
{"formula": "Ga4AsP3", "space_group": "P-43m", "property": "point defect", "of": {"defect": "P on As's site"}, "method": {"name": "DD-RSH-CAM supercell at one k-point, with the atoms held where r²SCAN left them after a search in PBEsol, and corrected for its size", "program": "VASP 6.6.1, with our DFT code for the band gap and the permittivities, and pydefect 0.10.1 for the correction", "known_error": "This sort of defect wasn't checked systematically, but donors' levels deeper than 0.1 eV were 0.4 eV from measured ones on average, and anion vacancies' 0.2 eV."}, "notes": ["An electron that might trap itself beside it wasn't sought. Only the nearest neighbours are listed, so longer bonds may be left out.", "The remaining notes are on the crystal's structure and ground state.", "The gap in r²SCAN is typically 20 to 30% too narrow, by our tests."], "structure": {"cell": {"a": 5.505}, "sites": [["Ga", "4e", 0.2542, 0.2542, 0.2542], ["As", "1a", 0, 0, 0], ["P", "3c", 0, 0.5, 0.5]], "relaxed_in": "r²SCAN", "starting_structure": "an ordered model of a disordered alloy, made by putting other elements into a structure from the Materials Project or the Crystallography Open Database and relaxing it with the learned potential PET-OMat"}, "values": {"host_band_gap_eV": 1.96, "stable_charges": [0], "transition_levels": []}, "ground_state": {"method": "r²SCAN", "program": "our DFT code", "energy_above_hull_meV_per_atom": 6, "magnetic_order": "none"}, "notes_on_the_results": {"notes": ["Charges from +2 to −2 were calculated, in a supercell of 48 atoms whose images lie 9.5 Å apart. There, at one mean-value k-point, away from Γ, VASP relaxed 13 defect structures with PBEsol, and then, with r²SCAN, the best at each charge that the defect held. A relaxation stops, often at its first step in the second functional, once it is predicted to gain under 4 meV more in the first or 8 meV in the second, and that gain is counted. One that runs out of steps may have up to 50 meV left. The size correction (after Kumagai and Oba) uses a static permittivity of 11.8.", "VASP then ran DD-RSH-CAM on one of the defect's structures and on the perfect cell, with the atoms held. Those are the states that were stable in r²SCAN or might become so, and the hybrid hasn't tested any other charge. The valence-band top is the perfect cell's highest level, moved by r²SCAN's step from its k-point to the true top, and the gap of 2.0 eV is DD-RSH-CAM's by our DFT code. DD-RSH-CAM's share of exact exchange falls from 100% at short range to 10% at long range, which is the inverse of the crystal's electronic permittivity, and is half way between at 0.4 Å.", "The defect is neutral at every Fermi level, with no level found in the gap. No positive state was found to be stable in the gap. No negative state was found to be stable in the gap.", "Counting from the valence-band top, the study from r²SCAN's energies, in HSE06's gap of 1.9 eV, has no level in the gap.", "At a charge of 0, it has 4 Ga at 2.36 Å, where As had 4 Ga at 2.42 Å."]}, "run_times": {"this_property": ["Our DFT code, r²SCAN DFPT permittivity and Born charges with their ground state (8 atoms, 5×5×5 k-mesh, 7×7×7 k-mesh for the density and further k-points of its own for the field's response): 62 s on 4 vCPUs (AMD EPYC).", "Our DFT code, RPA@r²SCAN dielectric matrix at one q-point with its ground state (8 atoms, 4 k-points, 696 empty bands, 150 eV screening cutoff): 9 s on 16 vCPUs (AMD EPYC).", "Our DFT code, DD-RSH-CAM single point (8 atoms, 54 k-points): 15 s on 16 vCPUs (AMD EPYC).", "Our DFT code, DD-RSH-CAM's screened stand-in single point with band energies (8 atoms, 54 k-points, bands at 1 k-point): 26 s on 16 vCPUs (AMD EPYC).", "Our DFT code, r²SCAN single point (8 atoms, 54 k-points): 8 s on 4 vCPUs (AMD EPYC).", "Our DFT code, HSE06 single point with band energies (8 atoms, 54 k-points, bands at 1 k-point): 14 s on 16 vCPUs (AMD EPYC).", "Our DFT code, r²SCAN single point with band energies (8 atoms, 108 k-points, bands at 4 k-points): 9 s on 4 vCPUs (AMD EPYC).", "Our DFT code, r²SCAN DFPT Γ-point phonons, permittivity and Born charges with their ground state (8 atoms, 5×5×5 k-mesh, 7×7×7 k-mesh for the density and further k-points of its own for the field's response): 32 s on 16 vCPUs (AMD EPYC).", "pydefect, finite-size charge corrections, 13 runs: 2 to 3 s each on 4 vCPUs (AMD EPYC), summing to 27 s.", "Its runs, timed or not, include those on the perfect crystal, and the semilocal search for the defect's structures."]}}